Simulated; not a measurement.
{"formula": "Mn2RhCu", "space_group": "Pmm2", "property": "magnetocrystalline anisotropy and orbital moments", "method": {"name": "r²SCAN with spin–orbit coupling, in the projected form, by second variation, summed by tetrahedra", "program": "dft", "known_error": "On 20 ferromagnetic metals in our tests, given their measured structures and orders, it had the measured easy direction for 16 and the anisotropy constant within a factor of two for 10, but another order can reverse its sign. r²SCAN has no unique form for spins that can tilt. On 60 random magnets with small cells, in the DFT code but with smearing, older PAW data and coarser k-meshes, the spin–orbit part in its multicollinear form, which we trust less, differed from the projected form's by a median of 21%, and had the other sign for 6. In the projected form, second variation came within 10% of self-consistent runs for 56 of the 58 of those that had both."}, "notes": ["The anisotropy is for 0 K, and includes the dipolar energy. We haven't tested the orbital moments against measurements.", "The remaining notes are on the crystal's structure and ground state.", "r²SCAN can give a metal moments that are too large, or that the real one lacks, and can choose the wrong order.", "r²SCAN's large moments on Mn made several metals' volumes over 5% too large in our tests."], "caution": "Some of these results are doubtful; see the notes after them.", "structure": {"cell": {"a": 2.896, "b": 3.494, "c": 5.329}, "sites": [["Mn", "1a", 0, 0, 0], ["Mn", "1d", 0.5, 0.5, 0.2695], ["Rh", "1a", 0, 0, 0.5163], ["Cu", "1d", 0.5, 0.5, 0.7676]], "relaxed_in": "r²SCAN", "starting_structure": "a calculated one from the Alexandria database"}, "values": {"anisotropy_constant_MJ_per_m3": 0.3, "anisotropy_energy_meV_per_magnetic_atom": 0.051, "easy_axis": "a", "hard_axis": "c", "direction_is_clear_of_the_k_point_error": true, "orbital_moments_μB": {"spins along a": {"Mn1": 0.015, "Mn2": 0.013, "Rh": -0.007, "Cu": 0.005}, "spins along b": {"Mn1": 0.015, "Mn2": 0.011, "Rh": 0.007, "Cu": 0.005}}}, "ground_state": {"method": "r²SCAN", "program": "dft", "energy_above_hull_meV_per_atom": 119, "magnetic_order": "ferrimagnetic"}, "notes_on_the_results": {"notes": ["In the calculated order, spins are opposed in all of the Mn1–Mn2 pairs at 2.69 Å and in none of the Mn1–Mn1 pairs at 2.90 Å. An element's sites are numbered as they come in the structure. The real crystal's pattern can be another.", "Spin–orbit coupling is added to the collinear state by second variation. In r²SCAN the spin moments within atomic spheres are Mn1 3.79, Mn2 −3.76, Rh −0.11, Cu 0.06 μB.", "The easiest direction is a. Spins along b cost 0.051 meV per magnetic atom more, and along c, the hardest, 0.086. The barrier between the first two is K = 0.305 MJ/m³, to within about 0.061 from the k-points and how they are summed.", "In meV per magnetic atom, the energy along b less that along a is made of −0.006 from spin–orbit coupling in second variation with smearing, −0.012 from removing the smearing and +0.069 from the dipolar fields between the atoms (without a sample's shape). Half the change in each element's spin–orbit energy is Mn +0.067, Rh −0.072, Cu −0.009. That splits what two elements cause together equally between them, and would add up to the first part if second order were exact. The shares leave out what removing the smearing adds, so they are at best a rough guide to which element causes the anisotropy.", "Orbital moments are means over a site's atoms, projected on orthogonalised (Löwdin) atomic orbitals, in second variation, and positive where parallel to the atom's spin.", "The elements' parts nearly cancel, so second variation may be far off a self-consistent result.", "The dipolar part is summed over the spin density of the run without spin–orbit coupling. It leaves out each atom's field on itself, taking an atom to be all the points that lie nearest to it. With touching spheres as the atoms, it would be +0.071 meV per magnetic atom, in place of +0.069.", "In its projected form, r²SCAN sees the spin density only along the direction that is being tested, so a tilt of the spins away from that direction has no exchange field.", "By the DFT code's own check, second variation's spin–orbit part may be off even in sign, through terms of higher order in the coupling or too coarse a k-mesh.", "The finest k-mesh has 24,192 points. The directions' energies are summed on it by tetrahedra, which have no smearing but converge more slowly with the k-mesh. The density, the spin and orbital moments and the elements' shares have a Gaussian smearing of 0.1 eV. The PAW data and the cutoff, of 528 eV, are the defaults of the DFT code.", "The remaining notes are on the crystal's structure and ground state.", "The crystal lies 119 meV per atom above another structure of this formula, one from our own calculations in space group I4/mmm.", "Its opposed Mn moments are equal, as in an antiferromagnet, and it counts as ferrimagnetic only because no symmetry relates their sites."]}, "run_times": {"this_property": ["r²SCAN single point (4 atoms, 896 k-points, spin-polarised): 22 s on 4 vCPUs (Intel Xeon).", "NumPy and SciPy, dipolar sum over the spin density: 1 s on 4 vCPUs (Intel Xeon).", "r²SCAN single point with force-theorem magnetic anisotropy, continued from the converged state, 2 runs (4 atoms, 896 k-points, spin-polarised): 3.2 min (7,168-point k-mesh for the non-self-consistent bands) and 7.3 min (24,192-point k-mesh for the non-self-consistent bands) on 4 vCPUs (Intel Xeon).", "Together these used 44 vCPU-minutes."]}}